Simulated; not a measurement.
{"formula": "ScTaO4", "space_group": "C2/c", "property": "band gap under pressure", "method": {"name": "r²SCAN, from cells of slightly less and more volume with the shape and atoms relaxed, at 0 K", "program": "dft", "known_error": "In our tests of r²SCAN on nine mostly stiff crystals without moments, the gap's dE/d ln V was on average 1.0 eV from the measured one and its dE/dP 7 meV per GPa, though a soft crystal's error per GPa can be many times that."}, "notes": ["The slopes leave out spin–orbit coupling, which can change them.", "The remaining notes are on the crystal's structure and ground state.", "In a wide-gap oxide of Ti, V, Nb, Ta, Mo or W, the gap in r²SCAN is typically 0 to 15% below the measured edge of absorption, by our tests."], "caution": "Some of these results are doubtful; see the notes after them.", "values": {"gap_slope_with_pressure_meV_per_GPa": 0.1, "gap_slope_with_log_volume_eV": -0.01, "least_direct_gap_slope_with_log_volume_eV": 0.25, "hydrostatic_bulk_modulus_GPa": 163}, "structure": {"cell": {"a": 6.764, "b": 10.605, "c": 4.931, "beta": 131.73}, "sites": [["Sc", "4e", 0, 0.1337, 0.25], ["Ta", "4e", 0, 0.6047, 0.25], ["O", "8f", 0.1758, 0.2876, 0.67], ["O", "8f", 0.2486, 0.4665, 0.2367]], "relaxed_in": "r²SCAN", "starting_structure": "a calculated one from the Alexandria database"}, "ground_state": {"method": "r²SCAN", "program": "dft", "energy_above_hull_meV_per_atom": 52, "band_gap_eV": 4.27, "band_gap_with_spin_orbit_eV": 4.26, "magnetic_order": "none"}, "notes_on_the_results": {"notes": ["With 2% less and more volume (steps of 0.02 in ln V), and the shape and atoms relaxed, the pressure changes by +3.42 and −3.09 GPa, which is a bulk modulus of 163 GPa. Each 1% of volume changes a by 0.15%, b by 0.56% and c by 0.16%, and the angles too.", "The r²SCAN gap changes by +3 meV when squeezed and by +2 meV when stretched, so dE/d ln V is −0.01 eV and dE/dP is 0.1 meV per GPa. The two sides differ, so that slope is rough.", "The least direct gap changes by −3 meV when squeezed and by +7 meV when stretched, so its dE/d ln V is 0.25 eV and its dE/dP is −1.5 meV per GPa. The two sides differ, so that slope is rough.", "A slope of under 1 eV in the volume is within the method's error, so even its sign is unsure.", "The remaining notes are on the crystal's structure and ground state.", "The crystal lies 52 meV per atom above another structure of this formula, one from the Materials Project in space group P2/c."]}, "run_times": {"this_property": ["r²SCAN relaxation in a fixed cell, 9 runs (12 atoms, 288 k-points): from 9 s (1 step) to 19 s (6 steps) on 16 vCPUs (AMD EPYC), summing to 2.0 min.", "r²SCAN single point with band energies, 3 runs (12 atoms, 75 k-points, bands at 67 k-points): 11 to 12 s each on 4 vCPUs (AMD EPYC), summing to 35 s.", "Together these used 35 vCPU-minutes."]}}